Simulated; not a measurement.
{"formula": "AgNiF3", "space_group": "Cmcm", "property": "orbital make-up of the electronic states", "method": {"name": "r²SCAN+U (U = 2.4 eV on Ni), with Löwdin's projections of the states", "program": "our DFT code", "known_error": "In our tests on eleven compounds of Cr to Ni, VASP's U, which acts on other orbitals than our DFT code's, gave the d states 1 to 9 points more of the valence edge, in one made the lowest empty state another band's, and moved the d states' centre up by up to 0.4 eV and the anion's p down by up to 0.6 in the five where those were compared, while another choice of orbitals often changes a share by 10 to 60% of itself."}, "notes": ["Our DFT code projects the states on free atoms' orbitals, made orthogonal by Löwdin's method, and our own script averages over energy, so counts and shares are approximate.", "A shell's centre is the mean energy of the middle 80% of its filled states, over all its element's atoms, and its marks are the means around their 10% and 90% points. Its count includes its share of the bonds, so a formally empty shell has one too.", "What a shell has below the lowest energy that is counted, as in the 2s bands of N, O and F, is left out, so its count can be short.", "Energies are from the valence-band top, and states are counted down to −12 eV. A shell may have gaps between its marks, so its centre is a mean and needn't be a level. Weight in a distant band can pull a mark far out, and the centre too.", "The U lowers the filled states of the shell that it acts on and raises the empty ones, so these figures depend on its size.", "The shares of the highest filled and the lowest empty state are means over any states that are degenerate with them. Those within 0.3 eV can differ, since a flatter band nearby can outweigh that state.", "The remaining notes are on the crystal's structure and ground state.", "In our tests on five chlorides and bromides, the gap in r²SCAN with a U was up to 1.5 eV too narrow. We have tested no fluoride, whose gap may be several eV too narrow.", "r²SCAN+U can choose the wrong magnetic order, or give one to a crystal that really has none."], "caution": "Some of these results are doubtful; see the notes after them.", "values": {"filled_shells": {"Ag 4d": {"electrons_per_atom": 10.0, "centre_eV": -0.66, "lower_mark_eV": -2.5, "upper_mark_eV": -0.2}, "Ni 3d": {"electrons_per_atom": 8.2, "centre_eV": -2.41, "lower_mark_eV": -5.5, "upper_mark_eV": -1.1}, "F 2p": {"electrons_per_atom": 5.7, "centre_eV": -3.84, "lower_mark_eV": -5.6, "upper_mark_eV": -1.3}}, "shares_within_0.3_eV_of_the_valence_band_top_percent": {"Ag 4d": 78, "F 2p": 18, "Ni 3d": 4}, "shares_within_0.3_eV_of_the_conduction_band_bottom_percent": {"F 2p": 4, "Ag 4d": 2, "Ni 3d": 1, "the rest": 94}, "shares_of_the_highest_filled_state_percent": {"Ag 4d": 75, "F 2p": 18, "Ni 3d": 7}, "shares_of_the_lowest_empty_state_percent": {"Ag 4d": 2, "F 2p": 1, "the rest": 97}}, "structure": {"cell": {"a": 3.009, "b": 10.575, "c": 7.586}, "sites": [["Ag", "4c", 0, 0.2548, 0.25], ["Ni", "4a", 0, 0, 0], ["F", "4c", 0, 0.9455, 0.25], ["F", "8f", 0, 0.3755, 0.5436]], "relaxed_in": "r²SCAN+U (U = 2.4 eV on Ni)", "starting_structure": "a calculated one from the Materials Project"}, "ground_state": {"method": "r²SCAN+U", "program": "our DFT code", "energy_above_hull_meV_per_atom": 7, "magnetic_order": "antiferromagnetic"}, "notes_on_the_results": {"notes": ["The rest of the states lies in shells that aren't named, such as most elements' outer s, or in no orbital, as between the atoms. At the conduction-band bottom it is so large that the named shells are a poor description. Most metals' empty p shells aren't projected on, so their neighbours' counts and shares take in part of that weight.", "The remaining notes are on the crystal's structure and ground state.", "The crystal lies 7 meV per atom above another structure of this formula, one from our own calculations in space group Pnma."]}, "run_times": {"this_property": ["Our DFT code, r²SCAN+U single point with density of states (10 atoms, 324 k-points, 2,888-point k-mesh for the density of states, spin-polarised): 61 s on 16 vCPUs (AMD EPYC)."]}}